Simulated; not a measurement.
{"formula": "Cs2AgVS4", "space_group": "Fddd", "property": "relaxed structure and ground state", "method": {"name": "r²SCAN", "program": "VASP 6.6.1", "in_general": "The crystal is relaxed with density functional theory in VASP, a plane-wave PAW code, using r²SCAN, a meta-GGA functional, with spin. DFT starts from a learned potential's guess (PET-MAD or PET-OMat) where that lies near the starting structure, and from the starting structure too where the guess goes far. A few collinear magnetic orders are tried wherever a moment survives, and the relaxation keeps the starting symmetry unless such an order lowers it. All this is at 0 K, for perfectly ordered crystals, without zero-point energy, spin–orbit coupling, a Hubbard U or long-range dispersion forces. VASP gives the energies, forces and stresses, and our own optimiser moves the atoms and the cell, with the stress corrected for the finite cutoff."}, "values": {"volume_Å3_per_atom": 31.62, "density_g_per_cm3": 3.63, "formation_energy_eV_per_atom": -1.173, "cohesive_energy_eV_per_atom": 3.75, "band_gap_eV": 1.61, "least_direct_gap_eV": 1.79, "magnetic_order": "none"}, "structure": {"origin_choice": 2, "cell": {"a": 5.845, "b": 14.144, "c": 24.481}, "sites": [["Cs", "16g", 0.125, 0.125, 0.4459], ["Ag", "8a", 0.125, 0.125, 0.125], ["V", "8b", 0.125, 0.125, 0.625], ["S", "32h", 0.0787, 0.2836, 0.9271]], "relaxed_in": "r²SCAN", "starting_structure": "a measured one from the Crystallography Open Database", "before_relaxation": {"space_group": "Fddd", "origin_choice": 2, "cell": {"a": 5.846, "b": 13.943, "c": 24.241}, "sites": [["Cs", "16g", 0.125, 0.125, 0.446], ["Ag", "8a", 0.125, 0.125, 0.125], ["V", "8b", 0.125, 0.125, 0.625], ["S", "32h", 0.0788, 0.2821, 0.9278]]}}, "measured": ["Measured at an unlisted temperature: a = 5.846 Å, b = 13.943 Å and c = 24.241 Å (Tillinski et al., Zeitschrift für anorganische und allgemeine Chemie, 1998; COD 1509287). The relaxed volume is 2.4% larger. In the measured cell, the relaxed fractional coordinates put every atom within 0.03 Å of its measured place."], "notes_on_the_results": {"notes": ["Relaxed Cs₂AgVS₄: space group Fddd, 16 atoms in the primitive cell, 31.62 Å³ per atom, 3.63 g/cm³", "Neighbours: Cs has 8 S at 3.50 to 3.93 Å. Ag has 4 S at 2.51 Å and 2 V at 2.92 Å [AgS₄ tetrahedron, angles 93 to 119°]. V has 4 S at 2.17 Å and 2 Ag at 2.92 Å [VS₄ tetrahedron, angles 107 to 113°]. S has 1 V at 2.17 Å, 1 Ag at 2.51 Å (V–S–Ag 77°) and 4 Cs at 3.50 to 3.93 Å.", "Formation energy: −1.173 eV per atom, from bcc Cs (space group Im-3m), fcc Ag (space group Fm-3m), bcc V (space group Im-3m) and orthorhombic S₈ (space group Fddd).", "Magnetism: no moments survive from a start with parallel spins.", "Band gap (r²SCAN): 1.61 eV, indirect, from a point near k = (0.51, 0, 0.05) to Γ. The least direct gap is 1.79 eV, at a point near k = (0.5, 0, 0.05). Here k is in the reciprocal axes of the conventional cell."]}, "run_times": {"this_calculation": ["VASP, r²SCAN single point (16 atoms, 15 k-points, spin-polarised, light settings): 12 min on 4 vCPUs (AMD EPYC).", "VASP, r²SCAN single point (16 atoms, 48 k-points): 4.7 min on 16 vCPUs (AMD EPYC).", "The learned potential PET-OMat, finite-difference Hessian to precondition DFT's relaxation (16 atoms): 10 s on 4 vCPUs (AMD EPYC).", "VASP, r²SCAN relaxation (16 atoms, 15 k-points, 3 steps): 4.9 min on 16 vCPUs (AMD EPYC).", "VASP, r²SCAN single point with band energies (16 atoms, 20 k-points, bands at 150 k-points): 23 min on 16 vCPUs (AMD EPYC).", "Together these used 9.6 vCPU-hours."]}}